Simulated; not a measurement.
{"formula": "CdO", "space_group": "Fm-3m", "property": "point defect", "of": {"defect": "Ni on Cd's site"}, "method": {"name": "r²SCAN supercell at one k-point, searched from several starting structures in PBEsol, relaxed in VASP, given its energies by single points in our DFT code, corrected for its size, and set against HSE06's band edges, with VASP's changes of energy in a larger supercell of 128 atoms", "program": "VASP 6.6.1 for the supercells' structures, with our DFT code for their energies, our DFT code for the band edges and the permittivity, and pydefect 0.10.1 for the correction", "known_error": "Twenty-nine levels of Ti to Cu, nearly all in tetrahedral semiconductors, were 0.2 eV from measured ones on average, but both in gaps of over 3.5 eV were 0.8 too high; formation energies were 0.5 eV off for Schottky and Frenkel pairs, nearly all in halides, and a like calculation of neutral oxygen vacancies was 0.8 eV off; those tests had no larger supercell and no host whose gap r²SCAN closes. All those tests but the oxygen vacancies' had VASP's energies for the supercells, and not our DFT code's. The cells weren't relaxed again in our DFT code, which would usually change the energies only slightly."}, "notes": ["The remaining notes are on the crystal's structure and ground state.", "The gap of an oxide of Zn, Cd, In or tetravalent Sn in r²SCAN is often half the real one."], "caution": "Some of these results are doubtful; see the notes after them.", "values": {"host_band_gap_eV": 0.9, "stable_charges": [2, 1, 0], "transition_levels": [{"charges": "+2/+1", "above_valence_band_eV": 0.87, "below_conduction_band_eV": 0.03, "kind": "shallow donor"}, {"charges": "+1/0", "above_valence_band_eV": 0.89, "below_conduction_band_eV": 0.01, "kind": "shallow donor"}], "formation_energy_with_fermi_level_at_valence_band_top_eV": {"+2": -1.56, "+1": -0.69, "0": 0.21}, "formation_energy_with_fermi_level_in_mid_gap_eV": -0.66, "growth_for_these_energies": {"favours_the_defect": "most", "chemical_potentials_from_elements_at_0_K_eV": {"Ni": -1.24, "Cd": -1.41}, "in_equilibrium_with": ["solid NiO from the Materials Project"]}}, "structure": {"cell": {"a": 4.706}, "sites": [["Cd", "4a", 0, 0, 0], ["O", "4b", 0.5, 0.5, 0.5]], "relaxed_in": "r²SCAN", "starting_structure": "a measured one from the Crystallography Open Database"}, "ground_state": {"method": "r²SCAN", "program": "our DFT code", "energy_above_hull_meV_per_atom": 0, "magnetic_order": "none"}, "notes_on_the_results": {"notes": ["Charges from +2 to −2 were calculated, in a supercell of 54 atoms whose images lie 10.0 Å apart. There, at one mean-value k-point, away from Γ, VASP relaxed 25 defect structures with PBEsol, and then, with r²SCAN, the best at each charge that the defect held. A relaxation stops, often at its first step in the second functional, once it is predicted to gain under 4 meV more in the first or 8 meV in the second, and that gain is counted. One that runs out of steps may have up to 50 meV left. The size correction (after Kumagai and Oba) uses a static permittivity of 17.4. That permittivity may not be converged.", "Aligned by the mean electrostatic potential, HSE06's valence-band top lies 0.71 eV below r²SCAN's, and its conduction-band bottom 0.13 eV above r²SCAN's, whose gap is 0.06 eV with the supercell's settings. Unless it is said below, a deep level stays put while those edges move, so its depth changes by that edge's shift.", "The formation energies and levels are from single points in our DFT code with r²SCAN, at the same k-point, on the structures that VASP relaxed: the perfect cell's and the defect's at charges of +2, +1, 0 and −2. The elements' energies are our DFT code's too, as the chemical potentials are. The structures, the spins, the orbitals that decide which states count, the band masses and the changes in the larger supercell are VASP's. So are r²SCAN's own gap and band edges above.", "With r²SCAN, VASP also relaxed the states that are stable or nearly so in a larger supercell, of 128 atoms whose images lie 13.3 Å apart, and corrected them likewise. That changed their energies by −0.21 eV at +2 and −0.07 eV at +1. The results include those changes, while the structures and any other state's energy are the first cell's. Counting from the valence-band top, the first cell alone gave (+2/+1) shallow, about 0.026 eV from the conduction-band bottom by a hydrogen-like model; (+1/0) shallow, under 0.01 eV from the conduction-band bottom by a hydrogen-like model. A still larger cell might move the formation energy by up to as much again, either way.", "The level (+2/+1) is shallow: no deeper state of its electron was found by a search that began in PBEsol, and a hydrogen-like model with a calculated band mass of 0.15 free-electron masses binds it by roughly 0.026 eV. The level (+1/0) is shallow: no deeper state of its electron was found by a search that began in PBEsol, and a hydrogen-like model with a calculated band mass of 0.15 free-electron masses binds it by under 0.01 eV.", "At a charge of +2, it has 6 O at 1.94 Å, where Cd had 6 O at 2.35 Å.", "Where Ni has a partly filled d or f shell, its levels are less sure, since r²SCAN misplaces such a shell. No search was made for a distortion that traps its electron on the host's atoms, and one so light is taken to stay free.", "With the Fermi level at the valence-band top, the formation energy is 7.00 eV at a charge of −2. By these runs that charge is never stable, and in a larger cell the defect may not keep it.", "O₂ is taken as no richer than at 1000 K and 1 bar, and all else is at 0 K. With the Fermi level less than 0.78 eV above the valence-band top its energy is below zero, so it would form until it had pushed the Fermi level back.", "An electron that might trap itself beside it wasn't sought. With so narrow a gap in r²SCAN the bands are far from parabolic, so the band mass is rough, and so is a shallow level's depth. Only the nearest neighbours are listed, so longer bonds may be left out.", "The remaining notes are on the crystal's structure and ground state.", "Learned potentials relaxed some other structures of this formula and put them higher, and DFT didn't calculate them, so one may still be lower."]}, "run_times": {"this_property": ["Our DFT code, r²SCAN single point, 7 runs: from 4 s (2 atoms, 7×7×7 k-mesh) to 27 s (54 atoms, 1 k-point, spin-polarised, charged cell) on 4 vCPUs, summing to 89 s.", "Our DFT code, r²SCAN single point with band energies, 3 runs (2 atoms): from 6 s (10×10×10 k-mesh, bands at 5 k-points) to 7 s (10×10×10 k-mesh, bands at 146 k-points) on 4 vCPUs (Intel Xeon), summing to 19 s.", "Our DFT code, HSE06 single point (2 atoms, 8×8×8 k-mesh): 4 s on 16 vCPUs (AMD EPYC).", "Our DFT code, r²SCAN DFPT Γ-point phonons, permittivity and Born charges with their ground state (2 atoms, 10×10×10 k-mesh, further k-points of its own for the field's response): 27 s on 4 vCPUs (Intel Xeon).", "pydefect, finite-size charge corrections, 27 runs: 2 to 3 s each on 4 vCPUs, summing to 56 s.", "Its runs, timed or not, include those on the perfect crystal, and any on an element, but not those behind its hull of competing phases."]}}